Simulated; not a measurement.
{"formula": "Co2Ni2Pt3", "space_group": "C2/m", "property": "electric field gradients and quadrupole couplings", "method": {"name": "r²SCAN", "program": "our DFT code", "known_error": "These runs use our DFT code's usual PAW data, as the ground state did."}, "notes": ["The gradients are for atoms at rest. Vzz is the tensor's principal value of largest size. A coupling is the size of eQVzz/h, for the isotope's tabulated quadrupole moment Q (Stone, IAEA, INDC(NDS)-0833, 2021). A site's number counts its element's sites in the structure's order.", "Spin–orbit coupling is left out, which can move the gradients at and beside Pt. In our tests it moved some heavy elements' by next to nothing, and Bi's in Bi₂Se₃ by over half.", "The gradients are those of the magnetic state, whose order, uneven filling of the orbitals or slight distortion can give a site a gradient or an asymmetry that the structure's symmetry forbids. Where it makes a site's atoms differ, the largest is given. An NQR line leaves out the hyperfine field of that order, which would split it.", "The remaining notes are on the crystal's structure and ground state.", "r²SCAN puts the magnetic metals Cr, Fe and Co too low in energy beside many of their compounds, so one that has been made can seem unstable, most of all where that element is among its competing phases.", "r²SCAN can give a metal moments that are too large, or that the real one lacks, and can choose the wrong order."], "caution": "Some of these results are doubtful; see the notes after them.", "values": {"sites": {"Co": {"Vzz_1e21_V_per_m2": -1.61, "asymmetry": 0.81, "isotope": "59Co", "quadrupole_coupling_size_MHz": 16.4, "highest_NQR_line_MHz": 3.27}, "Ni": {"Vzz_1e21_V_per_m2": 1.15, "asymmetry": 0.49, "isotope": "61Ni", "quadrupole_coupling_size_MHz": 4.51, "highest_NQR_line_MHz": 2.35}, "Pt1": {"Vzz_1e21_V_per_m2": -2.23, "asymmetry": 0.72, "Vzz_axis": "along b (towards a neighbouring Pt)"}, "Pt2": {"Vzz_1e21_V_per_m2": 5.32, "asymmetry": 0.04, "Vzz_axis": "at 32° to its shortest bond (to Co)"}}}, "structure": {"cell": {"a": 9.136, "b": 2.749, "c": 7.159, "beta": 92.36}, "sites": [["Co", "4i", 0.1459, 0, 0.4626], ["Ni", "4i", 0.4589, 0, 0.3034], ["Pt", "2a", 0, 0, 0], ["Pt", "4i", 0.2676, 0, 0.8214]], "relaxed_in": "r²SCAN", "starting_structure": "a calculated one from the Alexandria database"}, "ground_state": {"method": "r²SCAN", "program": "our DFT code", "energy_above_hull_meV_per_atom": 90, "magnetic_order": "ferromagnetic"}, "notes_on_the_results": {"notes": ["At Pt1, a coarser mesh of k-points changes the gradient by 8%.", "By Löwdin's projections in our DFT code, Pt1's d orbitals hold 9.04 electrons, and dxy + dx²−y² − (dxz + dyz)/2 − dz² is +0.05, with z along the axis of Vzz; Pt2's d orbitals hold 9.03 electrons, and dxy + dx²−y² − (dxz + dyz)/2 − dz² is −0.01, with z along the axis of Vzz. These counts move charge from anions to cations, so they compare only between sites with like neighbours, and to about 0.03 electron. A positive imbalance makes Vzz more positive, but uneven p orbitals, which aren't counted, often outweigh it.", "The gradient at Pt1 and Pt2 is what is left of large parts that cancel.", "The gradient at Ni is less sure than the known error says. In our repeats of gradients over 0.3 × 10²¹ V/m² that passed our other checks, our DFT code's and VASP's sizes differed by over a quarter at 17 of 48 sites of Ni, against 4% of the sites of most other elements.", "At Co and Ni, a coarser mesh of k-points may change the gradient by up to a quarter, or by 0.04 × 10²¹ V/m² where it is small.", "We haven't compared a gradient at Pt1 and Pt2 with measurement, so the known error doesn't cover it.", "Where the asymmetry is near 1, Vzz's sign and axis say little."]}, "run_times": {"this_property": ["Our DFT code, r²SCAN single point with electric field gradients (7 atoms, 4,704 k-points, spin-polarised): 2.4 min on 16 vCPUs (Intel Xeon).", "Our DFT code, r²SCAN single point with electric field gradients on a coarser k-mesh as a check (7 atoms, 2,304 k-points, spin-polarised): 2.7 min on 16 vCPUs (Intel Xeon).", "Our DFT code, r²SCAN single point (7 atoms, 1,080 k-points, spin-polarised): 1.8 min on 16 vCPUs (Intel Xeon).", "Together these used 1.8 vCPU-hours."]}}